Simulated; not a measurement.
{"formula": "K2Hg2CdTe4", "space_group": "C2/m", "property": "orbital make-up of the electronic states", "method": {"name": "r²SCAN+rVV10, with Löwdin's projections of the states", "program": "our DFT code", "known_error": "In our tests on 61 crystals, our DFT code and VASP agreed within 0.05 eV on a centre and 1 point on a share nine times in ten, but another choice of orbitals often changes a share by 10 to 60% of itself, and typically moves a centre by 0.1 eV, or by 0.3 for an early metal's d and 0.7 for a metal's p."}, "notes": ["Our DFT code projects the states on free atoms' orbitals, made orthogonal by Löwdin's method, and our own script averages over energy, so counts and shares are approximate.", "A shell's centre is the mean energy of the middle 80% of its filled states, over all its element's atoms, and its marks are the means around their 10% and 90% points. Its count includes its share of the bonds, so a formally empty shell has one too.", "In our tests against measurement (in arXiv:1505.05245 and arXiv:2007.11150), r²SCAN put the d states of Zn and Cd 1.6 to 3.2 eV too high.", "Energies are from the valence-band top, and states are counted down to −17 eV. A shell may have gaps between its marks, so its centre is a mean and needn't be a level. Weight in a distant band can pull a mark far out, and the centre too.", "The shares of the highest filled and the lowest empty state are means over any states that are degenerate with them. Those within 0.3 eV can differ, since a flatter band nearby can outweigh that state.", "These states are calculated without spin–orbit coupling, which would split Hg 5d and Te 5p.", "The remaining notes are on the crystal's structure and ground state.", "Without spin–orbit coupling, a narrow gap in r²SCAN+rVV10 of a compound of Sb, Te, Hg or Tl can be too wide as well as too narrow."], "caution": "Some of these results are doubtful; see the notes after them.", "structure": {"cell": {"a": 17.527, "b": 4.4, "c": 8.173, "beta": 108.86}, "sites": [["K", "4i", 0.1238, 0, 0.5615], ["Hg", "4i", 0.3324, 0, 0.0126], ["Cd", "2a", 0, 0, 0], ["Te", "4i", 0.2143, 0, 0.2184], ["Te", "4i", 0.49, 0, 0.2386]], "relaxed_in": "r²SCAN+rVV10", "starting_structure": "a calculated one from the Alexandria database"}, "values": {"filled_shells": {"K 3p": {"electrons_per_atom": 6.0, "centre_eV": -14.51, "lower_mark_eV": -14.6, "upper_mark_eV": -14.5}, "Hg 5d": {"electrons_per_atom": 10.0, "centre_eV": -7.15, "lower_mark_eV": -7.4, "upper_mark_eV": -6.6}, "Cd 4d": {"electrons_per_atom": 10.0, "centre_eV": -8.82, "lower_mark_eV": -8.9, "upper_mark_eV": -8.7}, "Te 5s": {"electrons_per_atom": 1.9, "centre_eV": -10.98, "lower_mark_eV": -11.5, "upper_mark_eV": -7.6}, "Te 5p": {"electrons_per_atom": 5.0, "centre_eV": -2.15, "lower_mark_eV": -5.0, "upper_mark_eV": -0.7}}, "shares_within_0.3_eV_of_the_valence_band_top_percent": {"Te 5p": 94, "Cd 4d": 2, "Hg 5d": 1, "the rest": 3}, "shares_within_0.3_eV_of_the_conduction_band_bottom_percent": {"Te 5p": 34, "Te 5s": 4, "the rest": 62}, "shares_of_the_highest_filled_state_percent": {"Te 5p": 94, "Cd 4d": 2, "Hg 5d": 1, "the rest": 3}, "shares_of_the_lowest_empty_state_percent": {"Te 5p": 28, "Te 5s": 5, "the rest": 66}}, "ground_state": {"method": "r²SCAN+rVV10", "program": "our DFT code", "energy_above_hull_meV_per_atom": 47, "magnetic_order": "none"}, "notes_on_the_results": {"notes": ["The highest energy at which K 3p holds most of the states is −14.44 eV, and the next band begins 2.60 eV above that.", "The rest of the states lies in shells that aren't named, such as most elements' outer s, or in no orbital, as between the atoms. At the conduction-band bottom it is so large that the named shells are a poor description. Most metals' empty p shells aren't projected on, so their neighbours' counts and shares take in part of that weight."]}, "run_times": {"this_property": ["Our DFT code, r²SCAN+rVV10 single point with density of states (9 atoms, 196 k-points, 1,183-point k-mesh for the density of states): 42 s on 16 vCPUs (Intel Xeon)."]}}